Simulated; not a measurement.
{"material": "amorphous La₀.₅Y₀.₅O₀.₉₁N₀.₃₉ on GaN", "family": "amorphous insulators on GaN and silicon carbide", "design": {"channel": "GaN", "host": "La", "guest": "Y", "share": 0.5, "nitrogen": 0.3}, "what": "one cell of amorphous La₀.₅Y₀.₅O₀.₉₁N₀.₃₉", "formula": "La21Y21N16O39", "method": "Quenched from the melt with the learned potential PET-MAD, which also gave the vibrations, and relaxed with its cell in r²SCAN (our DFT code). The gap with vibrations is from one snapshot, so its difference from the gap at rest is noisy. A gap is at Γ. It passes over one filled level for every 20 anions, and up to as many empty ones that are spread over fewer than ten atoms. The optical permittivity is from r²SCAN in VASP.", "check_against_measurements": {"summary": "Barriers for holes were compared with 18 photoemission values from three groups, mostly of simple oxides on GaN. A change of insulator within one group's values was 0.63 eV off, against 1.03 eV for predicting no change, but among the metal oxides alone it was hardly better than predicting no change. Barriers for electrons failed the same check (1.6 eV off, no better than no change), and oxynitrides, the interface's own dipole and the other properties are unchecked.", "properties": {"barrier for holes": {"bar": "missed, with an error in a change of 0.63 eV, where 0.5 was allowed and predicting no change gives 1.03", "least_change_taken_as_resolved": "0.65 eV"}}, "failed": {"barrier for electrons": "an error in a change of 1.63 eV, against a bar of 0.50 and 1.60 for predicting no change"}}, "known_limit": "Against 12 measured cases on GaN and SiC, ten of this method's conduction edges were within about 0.8 eV, as often high as low. MgO's was about 3 eV too low, and that of an oxide of Al and Ti 1.5 eV too high. So a change in the barrier for electrons between insulators was no better than predicting none.", "caveats": ["By our own rule, a cell is partly crystallised if its cations' strongest Bragg peak is over half a perfect crystal's. Glassy ones have 0.15 to 0.4 of it, and some lie between.", "The hybrid's gaps of these glasses can miss those of real films by about 2 eV either way. Silica's is 9.9 eV against a measured 8.9 (Afanas'ev and Stesmans, 2000), and MgO's barriers on GaN are 2.3 eV for holes and 0.1 for electrons, against a measured 1.2 and 2.8 (Supardan and colleagues, 2019)."], "quench_ps": 13.8, "partly_crystallised": false, "density_g_cm3": 5.203, "optical_permittivity_zz": 4.607, "gap_ev": {"r2scan": 2.217, "hse06": 2.926, "dielectric_dependent_pbe0": 3.413, "dielectric_dependent_pbe0_with_vibrations": 3.358}, "cations": {"La": {"anions_around": 5.857, "median_bond_angstrom": 2.485}, "Y": {"anions_around": 5.143, "median_bond_angstrom": 2.27}}, "largest_force_left_ev_angstrom": 0.041, "structure_from_learned_potential": {"lattice_angstrom": [[12.182, 0.0, 0.0], [0.0, 12.182, 0.0], [0.0, 0.0, 12.182]], "sites_fractional": [["O", 0.3306, 0.3659, 0.8062], ["N", 0.0069, 0.2374, 0.5591], ["O", 0.2539, 0.446, 0.2673], ["N", 0.704, 0.7916, 0.6374], ["La", 0.831, 0.6582, 0.5618], ["Y", 0.601, 0.6799, 0.7457], ["O", 0.9679, 0.5201, 0.4603], ["La", 0.1461, 0.6861, 0.6019], ["La", 0.3624, 0.5663, 0.1587], ["O", 0.0545, 0.6379, 0.2164], ["O", 0.1498, 0.9534, 0.6384], ["La", 0.0272, 0.1775, 0.3719], ["N", 0.3256, 0.7263, 0.6241], ["O", 0.8227, 0.2432, 0.77], ["O", 0.4453, 0.5184, 0.4812], ["La", 0.3376, 0.3308, 0.4154], ["Y", 0.3408, 0.0093, 0.0914], ["O", 0.9596, 0.7779, 0.6553], ["La", 0.6677, 0.1681, 0.3404], ["Y", 0.8102, 0.9, 0.7473], ["N", 0.4605, 0.895, 0.4695], ["O", 0.1415, 0.1443, 0.8024], ["Y", 0.9876, 0.6912, 0.8229], ["N", 0.1608, 0.7354, 0.8052], ["Y", 0.639, 0.5933, 0.273], ["La", 0.9859, 0.2337, 0.8775], ["Y", 0.6578, 0.9386, 0.5231], ["N", 0.1925, 0.4808, 0.5447], ["La", 0.7908, 0.4754, 0.8318], ["O", 0.0593, 0.2763, 0.0415], ["O", 0.7157, 0.559, 0.4266], ["Y", 0.8589, 0.9499, 0.0099], ["Y", 0.1538, 0.1353, 0.6246], ["La", 0.8488, 0.4125, 0.3573], ["La", 0.2935, 0.0399, 0.3702], ["Y", 0.1831, 0.3054, 0.1687], ["Y", 0.3383, 0.7028, 0.8228], ["N", 0.4806, 0.6858, 0.2478], ["La", 0.1296, 0.9277, 0.8352], ["N", 0.6862, 0.9652, 0.3424], ["O", 0.8868, 0.1265, 0.0056], ["Y", 0.4793, 0.1641, 0.6076], ["Y", 0.0314, 0.4222, 0.5955], ["La", 0.0977, 0.8211, 0.274], ["La", 0.3665, 0.9128, 0.637], ["O", 0.5006, 0.2753, 0.3349], ["O", 0.6666, 0.2409, 0.1297], ["O", 0.3985, 0.6336, 0.9829], ["O", 0.02, 0.3596, 0.2611], ["O", 0.7137, 0.7365, 0.1898], ["O", 0.925, 0.7957, 0.4152], ["N", 0.6521, 0.6035, 0.9106], ["N", 0.3144, 0.1375, 0.5396], ["O", 0.2505, 0.9149, 0.2117], ["N", 0.7072, 0.9744, 0.8985], ["Y", 0.9883, 0.9167, 0.5376], ["La", 0.525, 0.8923, 0.2652], ["O", 0.9163, 0.5831, 0.9453], ["O", 0.1925, 0.6973, 0.4014], ["Y", 0.1161, 0.5336, 0.3505], ["O", 0.4992, 0.1391, 0.9777], ["N", 0.2121, 0.2068, 0.3164], ["N", 0.495, 0.4341, 0.1095], ["O", 0.6376, 0.1176, 0.5396], ["Y", 0.5215, 0.9714, 0.8936], ["Y", 0.6771, 0.4112, 0.0697], ["O", 0.6307, 0.3585, 0.8891], ["O", 0.7018, 0.5432, 0.6686], ["Y", 0.9016, 0.2722, 0.1276], ["O", 0.2952, 0.9889, 0.9203], ["O", 0.8339, 0.3472, 0.9824], ["O", 0.4493, 0.5729, 0.7503], ["O", 0.9493, 0.5429, 0.7056], ["N", 0.8456, 0.0053, 0.6], ["O", 0.7419, 0.3091, 0.4799], ["O", 0.4527, 0.0673, 0.7516], ["La", 0.4743, 0.4581, 0.9034], ["La", 0.3903, 0.6949, 0.4405], ["O", 0.3084, 0.2064, 0.0732], ["Y", 0.3456, 0.467, 0.6491], ["N", 0.7788, 0.4928, 0.196], ["La", 0.6102, 0.4383, 0.5404], ["O", 0.4461, 0.0673, 0.2322], ["La", 0.6987, 0.1815, 0.9264], ["La", 0.5677, 0.725, 0.0309], ["Y", 0.4792, 0.2391, 0.1476], ["La", 0.8922, 0.6341, 0.1151], ["N", 0.9484, 0.8693, 0.8807], ["O", 0.9293, 0.8617, 0.1594], ["O", 0.4589, 0.3357, 0.6009], ["O", 0.4849, 0.8978, 0.0612], ["La", 0.3263, 0.1864, 0.8769], ["O", 0.8519, 0.2074, 0.2917], ["O", 0.4807, 0.8122, 0.8136], ["Y", 0.8201, 0.1848, 0.6021], ["Y", 0.8124, 0.8496, 0.2903], ["O", 0.0891, 0.9912, 0.3978]]}, "structure_after_r2scan": {"lattice_angstrom": [[11.987, -0.056, -0.098], [-0.056, 12.029, -0.191], [-0.098, -0.191, 12.469]], "sites_fractional": [["O", 0.3296, 0.358, 0.8008], ["N", 0.0095, 0.2308, 0.5531], ["O", 0.26, 0.4499, 0.2731], ["N", 0.6943, 0.7894, 0.6384], ["La", 0.8243, 0.6556, 0.5563], ["Y", 0.5944, 0.6715, 0.7396], ["O", 0.9639, 0.519, 0.4573], ["La", 0.1443, 0.6886, 0.6048], ["La", 0.3533, 0.5763, 0.1573], ["O", 0.0704, 0.6377, 0.2134], ["O", 0.149, 0.9478, 0.6376], ["La", 0.0276, 0.1734, 0.3684], ["N", 0.3273, 0.7257, 0.6321], ["O", 0.8294, 0.2563, 0.7623], ["O", 0.4388, 0.5168, 0.4911], ["La", 0.3371, 0.3352, 0.4178], ["Y", 0.3531, 0.0249, 0.1004], ["O", 0.9515, 0.7806, 0.6555], ["La", 0.6656, 0.1585, 0.3449], ["Y", 0.8064, 0.8996, 0.7462], ["N", 0.4553, 0.8967, 0.4741], ["O", 0.1426, 0.1434, 0.8001], ["Y", 0.9796, 0.6893, 0.8189], ["N", 0.1542, 0.7342, 0.8051], ["Y", 0.6282, 0.5843, 0.2563], ["La", 0.9853, 0.231, 0.8833], ["Y", 0.6535, 0.9353, 0.523], ["N", 0.1907, 0.4765, 0.5413], ["La", 0.7889, 0.4634, 0.8142], ["O", 0.0596, 0.2709, 0.0481], ["O", 0.708, 0.5576, 0.4109], ["Y", 0.8553, 0.9447, 0.0103], ["Y", 0.1533, 0.1331, 0.6245], ["La", 0.8455, 0.4128, 0.3455], ["La", 0.3044, 0.042, 0.3754], ["Y", 0.1835, 0.3073, 0.1751], ["Y", 0.334, 0.7037, 0.8281], ["N", 0.4676, 0.6852, 0.2606], ["La", 0.1276, 0.9294, 0.8344], ["N", 0.6857, 0.9554, 0.3475], ["O", 0.8836, 0.1218, 0.0069], ["Y", 0.479, 0.1665, 0.6225], ["Y", 0.0268, 0.4194, 0.588], ["La", 0.108, 0.8241, 0.2751], ["La", 0.3641, 0.914, 0.6365], ["O", 0.5179, 0.302, 0.3396], ["O", 0.6777, 0.2574, 0.1172], ["O", 0.3896, 0.6319, 0.9822], ["O", 0.0223, 0.3634, 0.2654], ["O", 0.7005, 0.7362, 0.1827], ["O", 0.9138, 0.7906, 0.4189], ["N", 0.6495, 0.594, 0.9011], ["N", 0.3156, 0.1399, 0.5442], ["O", 0.2695, 0.9182, 0.2186], ["N", 0.7059, 0.9715, 0.8985], ["Y", 0.9827, 0.9143, 0.5378], ["La", 0.5197, 0.8835, 0.2613], ["O", 0.9153, 0.5789, 0.9382], ["O", 0.1875, 0.704, 0.4081], ["Y", 0.1143, 0.5337, 0.3521], ["O", 0.5006, 0.1364, 0.9904], ["N", 0.2153, 0.2044, 0.3138], ["N", 0.5172, 0.4647, 0.12], ["O", 0.6319, 0.1187, 0.5411], ["Y", 0.5183, 0.9694, 0.9011], ["Y", 0.69, 0.4292, 0.051], ["O", 0.6223, 0.3503, 0.8829], ["O", 0.6951, 0.5355, 0.658], ["Y", 0.8946, 0.2705, 0.1255], ["O", 0.2903, 0.9935, 0.9355], ["O", 0.8396, 0.3441, 0.9734], ["O", 0.4385, 0.5694, 0.7602], ["O", 0.9459, 0.5415, 0.6976], ["N", 0.8419, 0.0045, 0.6054], ["O", 0.754, 0.3022, 0.4735], ["O", 0.4491, 0.0683, 0.7629], ["La", 0.4688, 0.457, 0.9048], ["La", 0.3887, 0.6911, 0.4458], ["O", 0.3217, 0.2303, 0.0795], ["Y", 0.3456, 0.4635, 0.6499], ["N", 0.7914, 0.4983, 0.1852], ["La", 0.6086, 0.4287, 0.5178], ["O", 0.4668, 0.0837, 0.2402], ["La", 0.6956, 0.1804, 0.9302], ["La", 0.5691, 0.722, 0.0181], ["Y", 0.495, 0.2616, 0.155], ["La", 0.9067, 0.6346, 0.1079], ["N", 0.9468, 0.8702, 0.8807], ["O", 0.9303, 0.8544, 0.1607], ["O", 0.4651, 0.3368, 0.6024], ["O", 0.4864, 0.9008, 0.0669], ["La", 0.3253, 0.1861, 0.886], ["O", 0.85, 0.1984, 0.2819], ["O", 0.4889, 0.8001, 0.8348], ["Y", 0.8229, 0.1862, 0.6002], ["Y", 0.8103, 0.84, 0.2879], ["O", 0.0907, 0.9875, 0.4014]]}, "run_times": ["r²SCAN and HSE06 on the channel's crystal in our DFT code (4 atoms): 11 s on 16 vCPUs (Intel Xeon).", "melt, quench and vibrations of the glass with PET-MAD, 6 runs (97 atoms): 1,298 to 1,517 s each on 4 vCPUs (AMD EPYC).", "r²SCAN relaxation of the glass in our DFT code, 6 runs (97 atoms): 218 to 1,048 s each on 16 vCPUs (AMD EPYC, Intel Xeon).", "levels of the glass in our DFT code, once with HSE06 and twice with dielectric-dependent PBE0, 6 runs (97 atoms): 359 to 1,038 s each on 16 vCPUs (Intel Xeon).", "melt and quench of the insulator on the channel with PET-MAD, 10 runs (277 atoms): 1,206 to 1,757 s each on 16 vCPUs (AMD EPYC).", "r²SCAN relaxation of the stack in our DFT code, 10 runs (367 atoms): 575 to 2,028 s each on 16 vCPUs (AMD EPYC, Intel Xeon)."]}